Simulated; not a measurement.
{"formula": "La10Os2I15", "space_group": "P-1", "property": "Mössbauer parameters", "of": {"nucleus": "189Os"}, "method": {"name": "r²SCAN+rVV10", "program": "dft", "known_error": "In our tests its isomer shifts missed 5 measured ones by 0.18 mm/s on average, of a range of 5.3."}, "notes": ["The parameters are for atoms at rest. They are calculated with harder PAW data than usual. Velocities are for the γ ray of 36.2 keV. The coupling is eQVzz, for the ground level's tabulated quadrupole moment Q of +860 mb (Stone, IAEA, INDC(NDS)-0833, 2021).", "The hyperfine field rests on the calculated magnetic order, leaves out its orbital and dipolar parts, which can be as large, and isn't given as a value. It has hardly been tested at this nucleus, and may be several times off.", "The isomer shift is against a source of ¹⁸⁹Ir, from the density at the nucleus by a straight line that is fitted to the measured shifts of 5 sites. So few sites, none of them in an alloy, make the known error itself unsure, and three of them are complex ions, which we calculated in salts of our own choice. We haven't compared this nucleus's calculated couplings with measured ones.", "Spin–orbit coupling is left out, which can move the gradients at and beside Os and I. In our tests it moved some heavy elements' by next to nothing, and Bi's in Bi₂Se₃ by over half.", "The gradients are those of the magnetic state, whose order, uneven filling of the orbitals or slight distortion can give a site a gradient or an asymmetry that the structure's symmetry forbids.", "The remaining notes are on the crystal's structure and ground state.", "r²SCAN+rVV10 can choose the wrong magnetic order, or give one to a crystal that really has none."], "caution": "The crystal's structure or ground state is in some doubt; see the notes after the results.", "values": {"sites": {"Os": {"isomer_shift_mm_per_s": -3.13, "contact_hyperfine_field_T": null}}}, "structure": {"cell": {"a": 10.049, "b": 11.04, "c": 11.739, "alpha": 91.45, "beta": 114.01, "gamma": 110.51}, "sites": [["La", "2i", 0.1956, 0.5898, 0.7189], ["La", "2i", 0.2627, 0.9126, 0.9429], ["La", "2i", 0.3333, 0.2519, 0.1797], ["La", "2i", 0.4152, 0.9531, 0.6727], ["La", "2i", 0.4768, 0.2946, 0.9081], ["Os", "2i", 0.4673, 0.8245, 0.8794], ["I", "1a", 0, 0, 0], ["I", "2i", 0.076, 0.353, 0.2356], ["I", "2i", 0.1105, 0.7034, 0.4606], ["I", "2i", 0.1578, 0.058, 0.6961], ["I", "2i", 0.2265, 0.4096, 0.943], ["I", "2i", 0.2828, 0.7586, 0.1847], ["I", "2i", 0.3512, 0.1141, 0.4214], ["I", "2i", 0.4063, 0.4565, 0.6547]], "relaxed_in": "r²SCAN+rVV10", "starting_structure": "a calculated one from the Materials Project"}, "ground_state": {"method": "r²SCAN+rVV10", "program": "dft", "energy_above_hull_meV_per_atom": 0, "magnetic_order": "ferromagnetic", "kind_of_order_is_decided_in_this_method": false}, "notes_on_the_results": {"notes": ["At Os the calculation gives a contact hyperfine field of −46.1 T, counted as positive along the crystal's net spin moment.", "By Löwdin's projections, Os's d orbitals hold 7.04 electrons, and dxy + dx²−y² − (dxz + dyz)/2 − dz² is −0.03, with z along the axis of Vzz. These counts move charge from anions to cations, so they compare only between sites with like neighbours, and to about 0.03 electron. A positive imbalance makes Vzz more positive, but uneven p orbitals, which aren't counted, often outweigh it.", "The remaining notes are on the crystal's structure and ground state.", "The magnetic order is undecided, since a rougher run with opposed spins, which are slight within the atomic spheres, ended near or below parallel spins and wasn't followed up.", "The ground state's band edges weren't searched for again with spin–orbit coupling, so its gap with that may be too wide.", "In r²SCAN+rVV10, a gap as narrow as this crystal's is often half the real one, or less."]}, "run_times": {"this_property": ["r²SCAN+rVV10 single point with electric field gradients (27 atoms, 96 k-points, spin-polarised, 800 eV cutoff): 25 min on 32 vCPUs (Intel Xeon).", "r²SCAN+rVV10 single point (27 atoms, 96 k-points, spin-polarised): 15 min on 16 vCPUs (Intel Xeon).", "Together these used 17 vCPU-hours."]}}